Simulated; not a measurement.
{"subject": "Diffusion of Sc along the coincidence interface of Mo(110) with Ti-terminated TiN(111)", "series": ["Solutes and the host's own atoms diffusing along the coincidence interface of Mo(110) with Ti-terminated TiN(111), in which the moving element changes", "Diffusion of Sc along interfaces of Mo (bcc), in which the liner or cap changes"], "method": "Plane-wave PAW r²SCAN, at a cutoff of 510 eV, with no spin–orbit coupling, zero-point energy, tunnelling or entropy. The periodic cell has 175 sites and one defect, 7.7 Å from its images. Its size is fixed, as are the atoms at its second interface, 13.5 Å away through the Mo and 9.6 Å on the other side. The perfect crystal's cell has 128 sites, and meshes that are about as dense. A learned potential proposed the defect's forms and the hops between them, some of several atoms at once, from 4.5 Å into the Mo, where heights are negative, to 1.0 Å beyond the interface. The guest wasn't tried on the sites of the TiN or inside that, where it may lie lower. An optimiser of ours then relaxed on r²SCAN's forces the forms that might be lowest, and the forms and saddles of the lowest routes, aiming at 0.03 eV/Å, on 4 k-points and with a Gaussian smearing of 0.25 eV. Those runs had no spin. It passed by those of the host's hops that the potential, corrected by the case's DFT results, put about 0.3 eV or more under their route's top. Hops in which atoms pass from site to site in a ring round the cell were left out. Each relaxed hop was traced from end to end, in steps that move no atom by more than about 1 Å, so a short one may have no points but its ends and its top. No frequencies were calculated. Each energy is a single point on 24 k-points, with a search for lower electronic states, extrapolated from a smearing of 0.15 eV. There the program solves a few k-points and interpolates to the rest, and the search's trials take a coarser mesh. The other methods are such single points on r²SCAN's deciding structures, on 24 k-points, scaled to their own volume of Mo: PBEsol (480 eV, lengths × 0.9932) and RPBE (480 eV, lengths × 1.008). Lengths, charges and moments are r²SCAN's. A route is a chain of hops that carries Sc on without end, at least partly along the named direction, and its migration barrier is its highest point over that defect's lowest form. A guest and its vacancy or extra atom travel together, within about half the cell's width, so routes on which they part are left out. Each activation energy counts from the lowest state in its own cell, so where the interface binds the mover it can have a higher one than the crystal and still carry more. An activation energy adds the cost of forming that defect from the lowest state of Sc in the same cell, with the host's atoms taken from or given to the perfect crystal.", "known_errors": "In random cases without a gap, a second search, twice as hard and on another potential, changed the easiest direction's value by 0.03 eV on average (2% of the mean value), and by over 0.1 eV in 4 of 32, and the other direction's by 0.02 eV on average (1% of the mean value), and by over 0.1 eV in 3 of 32. In tests, mostly of metals' grain boundaries, a new search in a cell of about twice the area changed the easiest direction's value by 0.15 eV on average (8% of the mean value), and by over 0.1 eV in 7 of 12, and the other direction's by 0.13 eV on average (6% of the mean value), and by over 0.1 eV in 3 of 11. One ordered boundary or interface at 0 K isn't a real one, which is more disordered and has many routes.", "lab_check": "This sort missed its lab check, of activation energies along wires' interfaces. Differences between liners or caps were off by 0.39 eV, or 128% of their measured size. Real liners and caps are often amorphous, and ours are crystals.", "clean_interface": {"method": "r²SCAN", "surface_cells_of_wire_and_partner": [14, 13], "angle_between_their_shortest_lattice_vectors_deg": 0.8, "wire_strain_percent": 0, "partner_principal_strains_percent": [0.2, -2.7], "wire_thickness_A": 13.5, "partner_thickness_A": 9.7, "wire_atoms_in_a_full_layer": 14, "wire_atoms_added_at_the_interface": 0, "wires_outer_layers": [{"atoms": 14, "spacing_from_the_partners_first_layer_A": 2.35}], "pairs_across_the_interface": {"Mo-N": {"shortest_A": 3.59}, "Mo-Ti": {"shortest_A": 2.71, "within_3.77_A": {"pairs_per_nm2": 51.9, "mean_A": 3.07}}}, "work_of_separation_J_m2": 5.09, "work_of_parting_one_layer_within_the_wire_J_m2": 6.05, "found_by": "learned potentials' searches over translations and the number of the wire's atoms, with the lowest forms relaxed in r²SCAN. The orientation and termination were chosen, and the interface was kept sharp."}, "in_the_perfect_crystal": [{"defect": "Sc on a site", "searched": {"PET-MAD": {"starts": 5, "forms": 1}, "r²SCAN": {"forms": 1}}, "forms": [{"form": "A", "Sc": {"neighbours_A": {"Mo": [2.78, 2.78, 2.78, 2.78, 2.78, 2.78, 2.78, 2.78, 3.15, 3.15, 3.15, 3.15, 3.15, 3.15]}, "next_atom_beyond_those_A": 4.46, "Voronoi_volume_A3": 16.3, "from_the_nearest_Mo_site_A": 0.0, "Bader_charge_e": 1.36}, "over_the_lowest_form_eV": {"r²SCAN": 0.0}}], "lowest_form_over_the_lowest_state_of_Sc_here_eV": {"r²SCAN": 0.0, "PBEsol": 0.0, "RPBE": 0.0}}, {"defect": "Sc in place of Mo, with one Mo vacancy", "searched": {"PET-MAD": {"starts": 25, "forms": 7, "paths": 16}, "r²SCAN": {"forms": 4, "paths": 2}}, "forms": [{"form": "A", "Sc": {"neighbours_A": {"Mo": [2.75, 2.75, 2.75, 2.84, 2.84, 2.84, 2.97, 3.05, 3.05, 3.05, 3.26, 3.26, 3.26]}, "next_atom_beyond_those_A": 4.23, "Voronoi_volume_A3": 18.6, "from_the_nearest_Mo_site_A": 0.23, "Bader_charge_e": 1.4}, "emptiest_Mo_site_before_it_was_emptied": {"neighbours_A": {"Mo": [2.73, 2.73, 2.73, 2.73, 2.73, 2.73, 2.73, 2.73, 3.15, 3.15, 3.15, 3.15, 3.15, 3.15]}, "next_atom_beyond_those_A": 4.46, "Voronoi_volume_A3": 15.6}, "nearest_atom_to_that_site_now_A": 2.49, "Sc_to_that_A": 2.49, "over_the_lowest_form_eV": {"r²SCAN": 0.0}}, {"form": "B", "Sc": {"neighbours_A": {"Mo": [2.78, 2.78, 2.78, 2.78, 2.78, 2.78, 2.79, 2.79, 3.14, 3.14, 3.14, 3.14, 3.16, 3.16]}, "next_atom_beyond_those_A": 4.45, "Voronoi_volume_A3": 16.3, "from_the_nearest_Mo_site_A": 0.01, "Bader_charge_e": 1.36}, "emptiest_Mo_site_before_it_was_emptied": {"neighbours_A": {"Mo": [2.73, 2.73, 2.73, 2.73, 2.73, 2.73, 2.73, 2.73, 3.15, 3.15, 3.15, 3.15, 3.15, 3.15]}, "next_atom_beyond_those_A": 4.46, "Voronoi_volume_A3": 15.6}, "nearest_atom_to_that_site_now_A": 2.68, "Sc_to_that_A": 4.44, "over_the_lowest_form_eV": {"r²SCAN": 0.17}}], "lowest_form_over_the_lowest_state_of_Sc_here_eV": {"r²SCAN": 2.94, "PBEsol": 2.9, "RPBE": 2.65}, "main_hops": [{"hop": 1, "between_forms": ["A", "A"], "atoms_that_move_A": [["Sc", 2.26]], "Sc_at_the_top": {"neighbours_A": {"Mo": [2.74, 2.74, 2.74, 2.74, 2.74, 2.74]}, "next_atom_beyond_those_A": 3.39, "Voronoi_volume_A3": 20.3, "Bader_charge_e": 1.4}, "top_over_its_two_ends_eV": {"r²SCAN": [0.7, 0.7]}, "top_over_the_lowest_form_eV": {"r²SCAN": 0.7}}, {"hop": 2, "between_forms": ["A", "B"], "atoms_that_move_A": [["Mo", 2.65]], "Mo_at_the_top": {"neighbours_A": {"Mo": [2.64, 2.67, 2.67, 2.71, 2.71, 2.73]}, "next_atom_beyond_those_A": 3.14, "Voronoi_volume_A3": 19.2, "Bader_charge_e": 0.04}, "top_over_its_two_ends_eV": {"r²SCAN": [1.43, 1.26]}, "top_over_the_lowest_form_eV": {"r²SCAN": 1.43}}], "lowest_route_in_any_direction": {"hops_in_a_repeat": 7, "repeat_A": 2.74, "highest_hop": 2, "migration_barrier_eV": {"r²SCAN": 1.43, "PBEsol": 1.32, "RPBE": 1.28}}}, {"defect": "Sc as an interstitial, or on a site beside an interstitial Mo atom", "not_calculated": "The learned potential put this defect's forms, and any routes that it found, over 1 eV above another's."}], "at_the_interface": [{"defect": "Sc on a site", "searched": {"PET-MAD": {"starts": 44, "forms": 28}, "r²SCAN": {"forms": 15}}, "forms": [{"form": "A", "Sc": {"height_A": -3.43, "neighbours_A": {"Mo": [2.76, 2.77, 2.77, 2.77, 2.78, 2.78, 2.8, 2.83, 3.13, 3.13, 3.14, 3.14, 3.17, 3.17]}, "next_atom_beyond_those_A": 4.44, "Voronoi_volume_A3": 16.3, "from_the_nearest_Mo_site_A": 0.0, "Bader_charge_e": 1.35}, "over_the_lowest_form_eV": {"r²SCAN": 0.0}}], "lowest_form_over_the_lowest_state_of_Sc_here_eV": {"r²SCAN": 0.0, "PBEsol": 0.0, "RPBE": 0.0}}, {"defect": "Sc in place of Mo, with one Mo vacancy", "searched": {"PET-MAD": {"starts": 312, "forms": 345, "paths": 1035}, "r²SCAN": {"forms": 28, "paths": 15, "further_tops_looked_at": 24}}, "forms": [{"form": "A", "Sc": {"height_A": -1.2, "neighbours_A": {"Mo": [2.78, 2.8, 2.8, 2.86, 2.97, 3.02, 3.16, 3.26, 3.28], "Ti": [2.84, 2.91, 3.46, 3.48]}, "next_atom_beyond_those_A": 3.64, "Voronoi_volume_A3": 19.5, "from_the_nearest_Mo_site_A": 0.2, "Bader_charge_e": 1.31}, "emptiest_Mo_site_before_it_was_emptied": {"height_A": -1.2, "neighbours_A": {"Mo": [2.66, 2.69, 2.71, 2.71, 2.73, 2.75, 3.13, 3.14, 3.15, 3.22], "Ti": [2.72, 3.0, 3.15]}, "next_atom_beyond_those_A": 3.6, "Voronoi_volume_A3": 16.1}, "nearest_atom_to_that_site_now_A": 2.55, "Sc_to_that_A": 2.55, "over_the_lowest_form_eV": {"r²SCAN": 0.0}}, {"form": "B", "Sc": {"height_A": -1.19, "neighbours_A": {"Mo": [2.72, 2.73, 2.87, 2.9, 2.98, 3.05, 3.12, 3.31], "Ti": [2.79, 2.96, 3.35]}, "next_atom_beyond_those_A": 3.43, "Voronoi_volume_A3": 19.8, "from_the_nearest_Mo_site_A": 0.39, "Bader_charge_e": 1.32}, "emptiest_Mo_site_before_it_was_emptied": {"height_A": -1.2, "neighbours_A": {"Mo": [2.66, 2.69, 2.71, 2.71, 2.73, 2.75, 3.13, 3.14, 3.15, 3.22], "Ti": [2.72, 3.0, 3.15]}, "next_atom_beyond_those_A": 3.6, "Voronoi_volume_A3": 16.1}, "nearest_atom_to_that_site_now_A": 2.31, "Sc_to_that_A": 2.31, "over_the_lowest_form_eV": {"r²SCAN": 0.04}}, {"form": "C", "Sc": {"height_A": -1.19, "neighbours_A": {"Mo": [2.74, 2.75, 2.85, 2.89, 3.01, 3.01, 3.15, 3.27, 3.41], "Ti": [2.85, 2.91, 3.37]}, "next_atom_beyond_those_A": 3.53, "Voronoi_volume_A3": 19.9, "from_the_nearest_Mo_site_A": 0.18, "Bader_charge_e": 1.32}, "emptiest_Mo_site_before_it_was_emptied": {"height_A": -1.19, "neighbours_A": {"Mo": [2.68, 2.7, 2.72, 2.73, 2.74, 2.76, 3.12, 3.15, 3.2, 3.22], "Ti": [2.74, 2.94, 3.27]}, "next_atom_beyond_those_A": 3.61, "Voronoi_volume_A3": 16.4}, "nearest_atom_to_that_site_now_A": 2.52, "Sc_to_that_A": 2.52, "over_the_lowest_form_eV": {"r²SCAN": 0.11}}, {"form": "D", "Sc": {"height_A": -3.39, "neighbours_A": {"Mo": [2.7, 2.75, 2.77, 2.82, 2.84, 2.85, 2.94, 3.0, 3.06, 3.08, 3.23, 3.23, 3.25]}, "next_atom_beyond_those_A": 4.24, "Voronoi_volume_A3": 18.3, "from_the_nearest_Mo_site_A": 0.21, "Bader_charge_e": 1.38}, "emptiest_Mo_site_before_it_was_emptied": {"height_A": -3.43, "neighbours_A": {"Mo": [2.71, 2.71, 2.72, 2.72, 2.72, 2.73, 2.74, 2.77, 3.13, 3.13, 3.13, 3.14, 3.16, 3.16]}, "next_atom_beyond_those_A": 4.44, "Voronoi_volume_A3": 15.6}, "nearest_atom_to_that_site_now_A": 2.52, "Sc_to_that_A": 2.52, "over_the_lowest_form_eV": {"r²SCAN": 0.45}}, {"form": "E", "Sc": {"height_A": -3.43, "neighbours_A": {"Mo": [2.74, 2.74, 2.76, 2.81, 2.82, 2.88, 2.95, 3.04, 3.05, 3.08, 3.22, 3.24, 3.26]}, "next_atom_beyond_those_A": 4.24, "Voronoi_volume_A3": 18.4, "from_the_nearest_Mo_site_A": 0.22, "Bader_charge_e": 1.38}, "emptiest_Mo_site_before_it_was_emptied": {"height_A": -3.39, "neighbours_A": {"Mo": [2.66, 2.72, 2.72, 2.73, 2.73, 2.73, 2.74, 2.76, 3.12, 3.14, 3.14, 3.14, 3.15, 3.15]}, "next_atom_beyond_those_A": 4.38, "Voronoi_volume_A3": 15.5}, "nearest_atom_to_that_site_now_A": 2.52, "Sc_to_that_A": 2.52, "over_the_lowest_form_eV": {"r²SCAN": 0.61}}, {"form": "F", "Sc": {"height_A": -3.36, "neighbours_A": {"Mo": [2.7, 2.77, 2.78, 2.78, 2.8, 2.8, 2.8, 2.81, 3.12, 3.13, 3.14, 3.16, 3.19]}, "next_atom_beyond_those_A": 4.36, "Voronoi_volume_A3": 16.7, "from_the_nearest_Mo_site_A": 0.08, "Bader_charge_e": 1.3}, "emptiest_Mo_site_before_it_was_emptied": {"height_A": -1.21, "neighbours_A": {"Mo": [2.68, 2.68, 2.69, 2.71, 2.74, 2.75, 3.12, 3.14, 3.19, 3.22], "Ti": [2.73, 3.05, 3.12]}, "next_atom_beyond_those_A": 3.61, "Voronoi_volume_A3": 16.2}, "nearest_atom_to_that_site_now_A": 2.6, "Sc_to_that_A": 3.04, "over_the_lowest_form_eV": {"r²SCAN": 0.72}}], "lowest_form_over_the_lowest_state_of_Sc_here_eV": {"r²SCAN": 2.44, "PBEsol": 2.48, "RPBE": 2.19}, "main_hops": [{"hop": 1, "between_forms": ["E", "D"], "atoms_that_move_A": [["Sc", 2.31]], "Sc_at_the_top": {"height_A": -3.41, "neighbours_A": {"Mo": [2.68, 2.72, 2.72, 2.72, 2.73, 2.73]}, "next_atom_beyond_those_A": 3.34, "Voronoi_volume_A3": 20.0, "Bader_charge_e": 1.37}, "top_over_its_two_ends_eV": {"r²SCAN": [0.69, 0.85]}, "top_over_the_lowest_form_eV": {"r²SCAN": 1.3}}, {"hop": 2, "between_forms": ["F", "one that isn't listed"], "atoms_that_move_A": [["Mo", 2.78]], "Mo_at_the_top": {"height_A": -2.59, "neighbours_A": {"Mo": [2.57, 2.62, 2.7, 2.74, 2.9, 3.07, 3.16], "Sc": [2.7]}, "next_atom_beyond_those_A": 3.25, "Voronoi_volume_A3": 19.3, "Bader_charge_e": -0.04}, "top_over_the_lowest_form_eV": {"r²SCAN": 1.77}}, {"hop": 3, "between_forms": ["one that isn't listed", "E"], "atoms_that_move_A": [["Mo", 2.72]], "Mo_at_the_top": {"height_A": -2.56, "neighbours_A": {"Mo": [2.63, 2.63, 2.67, 2.7, 2.87, 3.07, 3.18, 3.25], "Sc": [2.7]}, "next_atom_beyond_those_A": 3.5, "Voronoi_volume_A3": 19.3, "Bader_charge_e": -0.04}, "top_over_the_lowest_form_eV": {"r²SCAN": 1.81}}, {"hop": 4, "between_forms": ["one that isn't listed", "one that isn't listed"], "atoms_that_move_A": [["Mo", 2.83]], "Mo_at_the_top": {"height_A": -2.61, "neighbours_A": {"Mo": [2.57, 2.61, 2.71, 2.74, 2.91, 3.04, 3.15], "Sc": [2.72]}, "next_atom_beyond_those_A": 3.24, "Voronoi_volume_A3": 19.3, "Bader_charge_e": -0.04}, "top_over_the_lowest_form_eV": {"r²SCAN": 1.81}}, {"hop": 5, "between_forms": ["F", "D"], "atoms_that_move_A": [["Mo", 2.75]], "Mo_at_the_top": {"height_A": -2.64, "neighbours_A": {"Mo": [2.57, 2.59, 2.74, 2.74, 2.92, 3.0, 3.16, 3.21], "Sc": [2.72]}, "next_atom_beyond_those_A": 3.47, "Voronoi_volume_A3": 18.9, "Bader_charge_e": -0.07}, "top_over_its_two_ends_eV": {"r²SCAN": [1.13, 1.4]}, "top_over_the_lowest_form_eV": {"r²SCAN": 1.85}}], "lowest_route_along_[-111]": {"hops_in_a_repeat": 19, "repeat_A": {"[-111]": 7.28, "[1-12]": 2.57}, "highest_hop": 5, "migration_barrier_eV": {"r²SCAN": 1.85, "PBEsol": 1.75, "RPBE": 1.71}}, "lowest_route_along_[1-12]": {"hops_in_a_repeat": 19, "repeat_A": {"[-111]": 7.28, "[1-12]": 2.57}, "highest_hop": 5, "migration_barrier_eV": {"r²SCAN": 1.85, "PBEsol": 1.75, "RPBE": 1.71}}}, {"defect": "Sc as an interstitial, or on a site beside an interstitial Mo atom", "not_calculated": "The learned potential put this defect's forms, and any routes that it found, over 1 eV above another's."}], "result": {"in the perfect crystal": {"carried_in_r²SCAN_by": "Sc in place of Mo, with one Mo vacancy", "activation_energy_eV": {"r²SCAN": 4.37, "PBEsol": 4.22, "RPBE": 3.93}}, "along [-111]": {"carried_in_r²SCAN_by": "Sc in place of Mo, with one Mo vacancy", "activation_energy_eV": {"r²SCAN": 4.29, "PBEsol": 4.22, "RPBE": 3.9}}, "along [1-12]": {"carried_in_r²SCAN_by": "Sc in place of Mo, with one Mo vacancy", "activation_energy_eV": {"r²SCAN": 4.29, "PBEsol": 4.22, "RPBE": 3.9}}, "segregation_energy_eV_negative_if_bound": {"r²SCAN": 0.22, "PBEsol": 0.2, "RPBE": 0.21}, "easiest_top_over_the_lowest_state_in_the_perfect_crystal_eV": {"r²SCAN": 4.51, "PBEsol": 4.42, "RPBE": 4.11}, "easiest_direction_less_the_perfect_crystal_eV": {"r²SCAN": -0.08, "PBEsol": 0.0, "RPBE": -0.03}, "agreement": "In r²SCAN the activation energy is lower along the interface. In PBEsol and RPBE the difference is within 0.05 eV of zero. They span 0.08 eV, or 100% of the largest.", "with_the_segregation_energy_counted": {"about": "That difference plus the segregation energy is the change in the activation energy of the flux of Sc, while it's dilute and in equilibrium with the perfect crystal. A strongly bound one soon fills its sites, and then gains less.", "easiest_direction_less_the_perfect_crystal_eV": {"r²SCAN": 0.13, "PBEsol": 0.2, "RPBE": 0.19}, "agreement": "The methods agree on the sign. In r²SCAN, PBEsol and RPBE that flux has a higher activation energy along the interface. They span 0.07 eV, or 35% of the largest."}, "log10_rates": {"about": "The common logarithm of (kT/h) exp(−E/kT), per second, with that activation energy as E. The prefactor is assumed, and entropies and correlation are left out, so it may be off by a few powers of ten.", "at_100_C": {"easiest direction": {"r²SCAN": -45.1, "PBEsol": -44.1, "RPBE": -39.8, "spread": 5.3}, "perfect crystal": {"r²SCAN": -46.1, "PBEsol": -44.1, "RPBE": -40.2, "spread": 5.9}}, "at_400_C": {"easiest direction": {"r²SCAN": -19.0, "PBEsol": -18.4, "RPBE": -16.1, "spread": 2.9}, "perfect crystal": {"r²SCAN": -19.6, "PBEsol": -18.4, "RPBE": -16.3, "spread": 3.3}}}}, "structures": {"of": "Sc in place of Mo, with one Mo vacancy, at the interface, relaxed in r²SCAN", "cell_A": [[7.2762, 2.5725, 0.0], [-1.819, 12.8626, 0.0], [1.4082, 1.3979, 23.1221]], "interface_at_z_A": 11.56, "symbols": "N N N N N N N N N N N N N Ti Ti Ti Ti Ti Ti Ti Ti Ti Ti Ti Ti Ti Mo Mo Mo Mo Mo Mo Mo Mo Mo Mo Mo Mo Mo Mo Ti Ti Ti Ti Ti Ti Ti Ti Ti Ti Ti Ti Ti N N N N N N N N N N N N N Ti Ti Ti Ti Ti Ti Ti Ti Ti Ti Ti Ti Ti N N N N N N N N N N N N N Ti Ti Ti Ti Ti Ti Ti Ti Ti Ti Ti Ti Ti Mo Mo Mo Mo Mo Mo Mo Mo Mo Mo Mo Mo Mo Mo Mo Mo Mo Mo Mo Mo Mo Mo Mo Mo Mo Mo Mo Mo Mo Mo Mo Mo Mo Mo Mo Mo Mo Mo Mo Mo Mo Mo Mo Mo Mo Mo Mo Mo Mo Mo Mo Mo Mo Mo Mo Mo Mo Mo Mo Mo Mo Mo Mo Mo Mo Mo Mo Mo Sc", "lowest_form_A": [[0.02, 13.75, 18.85], [1.5, 11.16, 18.86], [6.19, 3.46, 18.85], [5.85, 13.73, 18.86], [7.36, 11.15, 18.87], [1.68, 6.02, 18.86], [2.94, 13.74, 18.85], [4.42, 11.15, 18.86], [5.99, 8.58, 18.86], [7.6, 6.03, 18.85], [3.03, 8.58, 18.87], [4.64, 6.02, 18.85], [3.26, 3.46, 18.85], [1.85, 2.61, 20.04], [1.47, 12.88, 20.05], [6.18, 5.19, 20.03], [5.85, 15.46, 20.05], [-0.0, 10.3, 20.05], [1.55, 7.74, 20.03], [4.77, 2.6, 20.05], [4.37, 12.88, 20.05], [5.86, 10.31, 20.04], [7.5, 7.76, 20.02], [2.92, 10.3, 20.05], [4.52, 7.74, 20.02], [3.21, 5.19, 20.02], [-0.44, 14.19, 22.39], [3.23, 3.9, 22.43], [2.43, 6.52, 22.39], [1.53, 9.12, 22.4], [0.56, 11.66, 22.37], [5.93, 3.9, 22.41], [5.13, 6.5, 22.4], [4.26, 9.12, 22.4], [3.32, 11.68, 22.38], [2.31, 14.2, 22.38], [7.82, 6.48, 22.42], [6.98, 9.1, 22.39], [6.07, 11.69, 22.39], [5.07, 14.22, 22.37], [4.38, 12.89, 12.73], [6.02, 10.3, 12.76], [1.47, 12.9, 12.75], [3.04, 10.31, 12.76], [4.68, 7.74, 12.74], [6.18, 5.17, 12.73], [0.03, 10.33, 12.81], [1.72, 7.73, 12.75], [3.27, 5.17, 12.73], [4.71, 2.6, 12.73], [0.35, 5.17, 12.73], [1.81, 2.59, 12.72], [5.76, 15.48, 12.72], [2.96, 12.03, 13.94], [4.55, 9.47, 13.92], [0.01, 12.04, 13.88], [1.58, 9.47, 13.91], [3.18, 6.9, 13.91], [4.7, 4.32, 13.93], [5.91, 12.04, 13.93], [0.23, 6.9, 13.92], [1.78, 4.32, 13.92], [3.27, 1.74, 13.93], [6.12, 6.9, 13.92], [7.62, 4.32, 13.93], [4.36, 14.6, 13.94], [2.92, 13.74, 15.14], [4.48, 11.18, 15.14], [-0.02, 13.73, 15.12], [1.52, 11.17, 15.13], [3.08, 8.62, 15.12], [4.64, 6.04, 15.13], [5.86, 13.75, 15.13], [0.15, 8.61, 15.14], [1.7, 6.04, 15.13], [3.22, 3.46, 15.13], [6.04, 8.62, 15.14], [7.58, 6.04, 15.13], [6.15, 3.46, 15.13], [1.48, 12.89, 16.39], [3.01, 10.32, 16.39], [5.83, 15.46, 16.4], [0.07, 10.32, 16.4], [1.64, 7.74, 16.39], [3.2, 5.17, 16.38], [4.41, 12.89, 16.4], [5.96, 10.31, 16.4], [7.53, 7.74, 16.38], [1.79, 2.6, 16.39], [4.58, 7.74, 16.38], [6.14, 5.17, 16.38], [4.72, 2.6, 16.39], [1.47, 14.6, 17.66], [2.97, 12.02, 17.65], [7.63, 4.32, 17.65], [0.05, 12.02, 17.66], [1.56, 9.44, 17.65], [3.12, 6.88, 17.64], [4.4, 14.6, 17.65], [5.9, 12.02, 17.65], [7.45, 9.44, 17.64], [1.75, 4.31, 17.65], [4.5, 9.44, 17.65], [6.08, 6.88, 17.64], [4.69, 4.32, 17.65], [4.59, 14.1, 1.47], [0.95, 1.24, 1.5], [0.05, 3.81, 1.52], [6.44, 8.96, 1.49], [5.52, 11.54, 1.46], [1.86, 14.1, 1.48], [2.77, 3.82, 1.52], [1.89, 6.39, 1.51], [0.98, 8.97, 1.47], [0.05, 11.54, 1.46], [5.5, 3.81, 1.5], [4.61, 6.39, 1.52], [3.71, 8.97, 1.48], [2.78, 11.54, 1.46], [3.68, 12.82, 3.7], [5.5, 15.39, 3.71], [6.42, 5.1, 3.73], [5.51, 7.67, 3.71], [4.6, 10.24, 3.7], [0.95, 12.82, 3.71], [1.87, 2.52, 3.73], [0.96, 5.1, 3.73], [0.05, 7.67, 3.71], [-0.86, 10.25, 3.7], [4.59, 2.53, 3.71], [3.69, 5.09, 3.73], [2.78, 7.67, 3.71], [1.87, 10.24, 3.69], [2.77, 11.52, 5.93], [4.58, 14.1, 5.94], [5.51, 3.8, 5.97], [4.59, 6.39, 5.96], [3.7, 8.95, 5.93], [0.03, 11.54, 5.92], [0.95, 1.24, 5.96], [0.05, 3.81, 5.96], [6.42, 8.96, 5.95], [5.5, 11.54, 5.92], [1.86, 14.09, 5.96], [2.77, 3.8, 5.97], [1.87, 6.38, 5.95], [0.96, 8.95, 5.91], [1.87, 10.27, 8.07], [3.7, 12.83, 8.15], [4.61, 2.52, 8.2], [3.68, 5.08, 8.19], [2.73, 7.67, 8.17], [-0.86, 10.24, 8.11], [5.55, 15.37, 8.2], [6.41, 5.08, 8.2], [5.48, 7.65, 8.17], [4.57, 10.23, 8.12], [0.98, 12.81, 8.18], [1.87, 2.51, 8.21], [0.94, 5.08, 8.19], [-0.0, 7.66, 8.12], [2.79, 11.59, 10.34], [1.94, 14.12, 10.4], [2.76, 3.81, 10.41], [1.8, 6.32, 10.37], [5.29, 11.52, 10.36], [4.73, 14.14, 10.37], [5.53, 3.8, 10.41], [4.53, 6.35, 10.39], [3.66, 8.93, 10.37], [1.02, 1.23, 10.39], [7.28, 6.34, 10.4], [6.33, 8.93, 10.39], [0.81, 9.12, 10.36]], "top_of_the_easiest_route_A": [[0.02, 13.75, 18.85], [1.5, 11.16, 18.86], [6.19, 3.46, 18.85], [5.85, 13.73, 18.86], [7.36, 11.15, 18.87], [1.68, 6.02, 18.86], [2.94, 13.74, 18.85], [4.42, 11.15, 18.86], [5.99, 8.58, 18.86], [7.6, 6.03, 18.85], [3.03, 8.58, 18.87], [4.64, 6.02, 18.85], [3.26, 3.46, 18.85], [1.85, 2.61, 20.04], [1.47, 12.88, 20.05], [6.18, 5.19, 20.03], [5.85, 15.46, 20.05], [-0.0, 10.3, 20.05], [1.55, 7.74, 20.03], [4.77, 2.6, 20.05], [4.37, 12.88, 20.05], [5.86, 10.31, 20.04], [7.5, 7.76, 20.02], [2.92, 10.3, 20.05], [4.52, 7.74, 20.02], [3.21, 5.19, 20.02], [-0.44, 14.19, 22.39], [3.23, 3.9, 22.43], [2.43, 6.52, 22.39], [1.53, 9.12, 22.4], [0.56, 11.66, 22.37], [5.93, 3.9, 22.41], [5.13, 6.5, 22.4], [4.26, 9.12, 22.4], [3.32, 11.68, 22.38], [2.31, 14.2, 22.38], [7.82, 6.48, 22.42], [6.98, 9.1, 22.39], [6.07, 11.69, 22.39], [5.07, 14.22, 22.37], [4.39, 12.89, 12.77], [5.99, 10.31, 12.74], [1.4, 12.89, 12.73], [3.0, 10.32, 12.62], [4.66, 7.74, 12.74], [6.18, 5.17, 12.73], [0.04, 10.28, 12.77], [1.69, 7.74, 12.76], [3.27, 5.17, 12.73], [4.7, 2.58, 12.71], [0.33, 5.17, 12.74], [1.8, 2.59, 12.73], [5.78, 15.46, 12.74], [2.94, 12.03, 13.86], [4.51, 9.48, 13.89], [0.0, 12.02, 13.93], [1.59, 9.47, 13.9], [3.18, 6.9, 13.91], [4.69, 4.32, 13.93], [5.89, 12.02, 13.94], [0.22, 6.9, 13.92], [1.77, 4.32, 13.92], [3.25, 1.73, 13.92], [6.11, 6.9, 13.91], [7.61, 4.31, 13.93], [4.36, 14.6, 13.94], [2.91, 13.74, 15.12], [4.44, 11.17, 15.11], [-0.02, 13.74, 15.13], [1.53, 11.17, 15.11], [3.09, 8.62, 15.12], [4.64, 6.04, 15.13], [5.85, 13.74, 15.14], [0.13, 8.6, 15.14], [1.7, 6.04, 15.13], [3.22, 3.46, 15.13], [6.03, 8.61, 15.13], [7.57, 6.04, 15.13], [6.15, 3.45, 15.13], [1.48, 12.88, 16.39], [3.0, 10.31, 16.39], [5.83, 15.46, 16.4], [0.07, 10.31, 16.39], [1.63, 7.74, 16.39], [3.2, 5.17, 16.38], [4.4, 12.88, 16.39], [5.95, 10.31, 16.39], [7.52, 7.74, 16.38], [1.79, 2.6, 16.39], [4.58, 7.74, 16.38], [6.13, 5.17, 16.38], [4.72, 2.59, 16.39], [1.47, 14.6, 17.65], [2.97, 12.02, 17.64], [7.63, 4.31, 17.66], [0.05, 12.02, 17.65], [1.56, 9.44, 17.64], [3.12, 6.88, 17.64], [4.39, 14.6, 17.66], [5.9, 12.01, 17.65], [7.45, 9.44, 17.64], [1.75, 4.31, 17.65], [4.5, 9.44, 17.64], [6.07, 6.88, 17.64], [4.69, 4.32, 17.65], [4.6, 14.11, 1.48], [0.96, 1.25, 1.5], [0.06, 3.83, 1.53], [6.45, 8.97, 1.5], [5.53, 11.54, 1.47], [1.87, 14.11, 1.49], [2.78, 3.82, 1.52], [1.9, 6.4, 1.52], [0.98, 8.98, 1.48], [0.06, 11.54, 1.47], [5.5, 3.83, 1.5], [4.62, 6.4, 1.52], [3.72, 8.97, 1.48], [2.79, 11.54, 1.47], [3.71, 12.82, 3.7], [5.52, 15.4, 3.72], [6.43, 5.11, 3.73], [5.51, 7.7, 3.74], [4.63, 10.26, 3.72], [0.98, 12.83, 3.7], [1.88, 2.54, 3.72], [0.98, 5.12, 3.73], [0.08, 7.69, 3.72], [-0.83, 10.26, 3.72], [4.61, 2.53, 3.73], [3.7, 5.12, 3.74], [2.79, 7.69, 3.73], [1.9, 10.26, 3.71], [2.81, 11.55, 5.94], [4.63, 14.12, 5.94], [5.52, 3.84, 5.96], [4.62, 6.4, 5.96], [3.68, 8.99, 5.99], [0.07, 11.51, 5.91], [0.98, 1.25, 5.96], [0.06, 3.83, 5.96], [6.45, 8.97, 5.95], [5.55, 11.54, 5.91], [1.91, 14.14, 5.9], [2.8, 3.83, 5.97], [1.88, 6.41, 5.97], [1.0, 8.99, 5.98], [2.23, 10.51, 8.92], [3.82, 12.83, 8.13], [4.64, 2.52, 8.21], [3.7, 5.1, 8.2], [2.76, 7.66, 8.18], [-0.83, 10.26, 8.16], [5.51, 15.41, 8.18], [6.43, 5.09, 8.2], [5.5, 7.67, 8.19], [4.67, 10.24, 8.1], [1.88, 2.57, 8.19], [0.96, 5.08, 8.2], [0.04, 7.71, 8.17], [0.71, 8.83, 10.46], [2.05, 14.06, 10.41], [2.78, 3.78, 10.41], [1.79, 6.33, 10.39], [5.22, 11.48, 10.4], [4.71, 14.13, 10.41], [5.55, 3.82, 10.42], [4.54, 6.31, 10.4], [3.55, 8.87, 10.38], [0.11, 11.45, 10.39], [1.07, 1.23, 10.4], [7.29, 6.35, 10.41], [6.32, 8.88, 10.39], [1.02, 12.82, 8.14]]}, "run_times": ["search for forms and paths on the learned potential PET-MAD, 20 runs (127 to 175 atoms): 1 to 2,816 s each on 8 vCPUs (AMD EPYC, AMD EPYC 9755, Intel Xeon).", "search for forms and paths on the learned potential PET-MAD, 2 runs (174 to 176 atoms): 3,720 to 6,187 s each on 16 vCPUs (Intel Xeon 6975P-C).", "force constants on the learned potential PET-MAD, from which DFT's optimiser starts, 16 runs (174 to 175 atoms): 61 to 435 s each on 8 vCPUs (AMD EPYC 9755).", "r²SCAN relaxations of forms, paths and saddles in the DFT code, 21 runs (174 to 175 atoms): 13 to 327 s each on one H100.", "r²SCAN single point, with a search for lower electronic states, in the DFT code, 17 runs (127 to 175 atoms): 37 to 83 s each on one H100.", "PBEsol stresses of the perfect crystal, for its lattice, in the DFT code (1 atoms): 5 s on 16 vCPUs (AMD EPYC).", "PBEsol single point, with a search for lower electronic states, in the DFT code, 8 runs (127 to 175 atoms): 27 to 42 s each on one H100.", "RPBE stresses of the perfect crystal, for its lattice, in the DFT code (1 atoms): 4 s on 16 vCPUs (AMD EPYC).", "RPBE single point, with a search for lower electronic states, in the DFT code, 8 runs (127 to 175 atoms): 20 to 38 s each on one H100.", "r²SCAN single point, with a search for lower electronic states, in the DFT code (175 atoms): 56 s on one H200.", "PBEsol single point, with a search for lower electronic states, in the DFT code (175 atoms): 27 s on one H200.", "RPBE single point, with a search for lower electronic states, in the DFT code (175 atoms): 27 s on one H200.", "r²SCAN relaxations of forms, paths and saddles in the DFT code, 6 runs (127 to 128 atoms): 400 to 1,193 s each on 8 vCPUs (AMD EPYC 9755).", "r²SCAN single point, with a search for lower electronic states, in the DFT code (128 atoms): 387 s on 16 vCPUs (AMD EPYC).", "PBEsol single point, with a search for lower electronic states, in the DFT code (128 atoms): 217 s on 16 vCPUs (AMD EPYC).", "RPBE single point, with a search for lower electronic states, in the DFT code (128 atoms): 160 s on 16 vCPUs (AMD EPYC)."]}